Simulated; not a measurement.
{"formula": "Ag2VI3O11", "space_group": "Pbca", "property": "relaxed structure and ground state", "method": {"name": "LDA", "program": "dft", "in_general": "The crystal is relaxed with density functional theory in a plane-wave PAW code, using LDA, the local density approximation, with spin. DFT starts from a learned potential's guess (PET-MAD or PET-OMat) where that lies near the starting structure, and from the starting structure too where the guess goes far. A few collinear magnetic orders are tried wherever a moment survives, and the relaxation keeps the starting symmetry unless such an order lowers it. All this is at 0 K, for perfectly ordered crystals, without zero-point energy, spin–orbit coupling, a Hubbard U or long-range dispersion forces.", "caveats": ["Its PAW files were made for PBE, and in tests two programs' LDA formation energies typically differed by 0.01 eV per atom, and by 0.02 in oxides."]}, "values": {"volume_Å3_per_atom": 12.95, "density_g_per_cm3": 6.21, "formation_energy_eV_per_atom": -0.936, "band_gap_eV": 0.65, "least_direct_gap_eV": 0.69, "magnetic_order": "none"}, "structure": {"cell": {"a": 6.935, "b": 33.26, "c": 7.634}, "sites": [["Ag", "8c", 0.0449, 0.081, 0.2286], ["Ag", "8c", 0.0441, 0.2403, 0.7769], ["V", "8c", 0.0049, 0.5819, 0.7805], ["I", "8c", 0.1954, 0.6803, 0.0452], ["I", "8c", 0.2022, 0.6494, 0.5316], ["I", "8c", 0.2463, 0.0019, 0.0106], ["O", "8c", 0.0318, 0.1191, 0.8889], ["O", "8c", 0.0409, 0.6897, 0.4636], ["O", "8c", 0.0503, 0.531, 0.9079], ["O", "8c", 0.0506, 0.0358, 0.9366], ["O", "8c", 0.0766, 0.1866, 0.4226], ["O", "8c", 0.0638, 0.6105, 0.9457], ["O", "8c", 0.1897, 0.6918, 0.8093], ["O", "8c", 0.2001, 0.621, 0.3235], ["O", "8c", 0.2378, 0.5297, 0.2231], ["O", "8c", 0.2246, 0.732, 0.117], ["O", "8c", 0.2438, 0.0743, 0.6843]], "relaxed_in": "LDA", "starting_structure": "a measured one from the Crystallography Open Database", "before_relaxation": {"space_group": "Pbca", "cell": {"a": 7.172, "b": 35.245, "c": 7.776}, "sites": [["Ag", "8c", 0.0529, 0.0834, 0.2249], ["Ag", "8c", 0.0536, 0.2385, 0.7829], ["V", "8c", 0.0485, 0.5805, 0.7778], ["I", "8c", 0.1777, 0.6847, 0.0531], ["I", "8c", 0.1871, 0.6484, 0.5332], ["I", "8c", 0.2482, 0.0076, 0.0165], ["O", "8c", 0.0179, 0.1196, 0.8801], ["O", "8c", 0.0458, 0.6867, 0.4612], ["O", "8c", 0.0545, 0.5301, 0.9022], ["O", "8c", 0.0561, 0.0369, 0.9447], ["O", "8c", 0.0747, 0.1869, 0.4173], ["O", "8c", 0.0835, 0.6055, 0.947], ["O", "8c", 0.1813, 0.6896, 0.8229], ["O", "8c", 0.202, 0.6213, 0.3351], ["O", "8c", 0.2211, 0.5312, 0.2225], ["O", "8c", 0.2207, 0.7336, 0.1053], ["O", "8c", 0.2348, 0.0738, 0.6925]]}}, "measured": ["The calculation began from the structure of COD 7024504 (Sun et al., Dalton transactions (Cambridge, England : 2003), 2010, doi:10.1039/b917907k)."], "notes_on_the_results": {"notes": ["Relaxed Ag₂VI₃O₁₁: space group Pbca, 136 atoms in the primitive cell, 12.95 Å³ per atom, 6.21 g/cm³", "Neighbours: Ag1 has 7 O (3 at 2.20 to 2.33 and 4 at 2.62 to 2.89 Å) [1 more O at 3.30 Å]. Ag2 has 6 O at 2.22 to 2.68 Å [2 more O at 3.02 to 3.06 Å]. V has 6 O (5 at 1.63 to 1.98 and 1 at 2.29 Å) [VO₆ octahedron, uneven bonds, angles 78 to 102°]. I1 has 4 O (3 at 1.82 to 1.91 and 1 at 2.42 Å) [IO₃ trigonal pyramid]. I2 has 4 O at 1.82 to 2.14 Å. I3 has 6 O (3 at 1.85 to 1.88 and 3 at 2.44 to 2.46 Å) [IO₃ trigonal pyramid]. O1 has 1 V at 1.81 Å, 1 I at 2.00 Å (V–O–I 117°) and 1 Ag at 2.89 Å. O2 has 2 I at 1.82 and 2.42 Å (121° apart) and 1 Ag at 2.67 Å. O3 has 2 I at 1.88 and 2.46 Å and 1 V at 1.98 Å. O4 has 2 I at 1.85 and 2.44 Å, 1 V at 2.29 Å and 1 Ag at 2.69 Å. O5 has 2 I at 1.91 and 2.14 Å (126° apart) and 1 Ag at 2.68 Å. O6 has 1 V at 1.63 Å and 1 Ag at 2.78 Å (V–O–Ag 115°). O7, O8 and O10 have 1 I at 1.82 to 1.85 Å and 2 Ag at 2.20 to 2.46 Å. O9 has 2 I at 1.87 and 2.44 Å and 2 Ag at 2.27 and 2.62 Å. O11 has 2 V at 1.76 and 1.91 Å (145° apart). The shortest Ag–Ag distance is 3.48 Å, V–V 3.50 Å and Ag–V 3.76 Å.", "The strongest bonds, judged by their lengths, began as layers and now form a three-dimensional network. A bond that joins them, I–O, has shortened from 2.70 to 2.44 Å.", "DFT ends in this structure both from the starting structure and from a learned potential's guess.", "Formation energy: −0.936 eV per atom, from fcc Ag (space group Fm-3m), bcc V (space group Im-3m), solid I₂ (space group Cmce) and O₂ molecules.", "Magnetism: no moments. No lower state came from starting with parallel or opposed spins.", "Band gap (LDA): 0.65 eV, indirect, from Γ to a point near k = (0.33, 0, 0). The least direct gap is 0.69 eV, at a point near k = (0.27, 0, 0). Here k is in the reciprocal axes of the conventional cell."]}, "run_times": {"this_calculation": ["The learned potential PET-OMat, first guess at the structure, which DFT may not use (136 atoms): 37 s on 4 vCPUs (AMD EPYC).", "LDA single point, 8 runs (136 atoms): from 39 s (12 k-points, light settings) to 4.8 min (64 k-points) on 16 vCPUs, summing to 17 min.", "LDA relaxation, 3 runs (136 atoms): from 50 s (12 k-points, 2 steps) to 5.0 min (18 k-points, 16 steps) on 16 vCPUs (AMD EPYC), summing to 8.7 min.", "LDA single point with band energies, 3 runs (136 atoms, 18 k-points): from 2.5 min (bands at 11 k-points) to 4.8 min (bands at 22 k-points) on 16 vCPUs, summing to 11 min.", "Together these used 10 vCPU-hours."]}}